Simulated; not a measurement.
{"formula": "C13H9N3O6S4", "space_group": "P-1", "property": "effective masses", "method": {"name": "r²SCAN+rVV10 without spin–orbit coupling or phonons, as the bare bands' conductivity masses, averaged over each edge's carriers at 300 K", "program": "The DFT code and BoltzTraP2 26.3.1"}, "notes": ["A carrier's mass is the harmonic mean over directions.", "The distance to the next band is the least at one k-point, among the states within 0.1 eV of the edge.", "A density-of-states mass gives the effective density of states at 300 K, and can lie under the conductivity mass where a band isn't parabolic.", "Values are capped at 50 mₑ. A heavier mass is only rough, and the interpolation's noise can make it far too light.", "Coordinates of k are in the reciprocal axes of the conventional cell."], "caution": "Some of these results are doubtful; see the notes after them.", "structure": {"cell": {"a": 7.872, "b": 9.564, "c": 11.382, "alpha": 88.64, "beta": 73.67, "gamma": 76.46}, "sites": [["C", "2i", 0.0309, 0.1795, 0.1499], ["C", "2i", 0.0559, 0.3497, 0.2945], ["C", "2i", 0.056, 0.975, 0.4434], ["C", "2i", 0.0813, 0.4761, 0.9565], ["C", "2i", 0.1291, 0.2619, 0.1884], ["C", "2i", 0.1192, 0.6522, 0.6363], ["C", "2i", 0.1451, 0.8165, 0.7777], ["C", "2i", 0.1916, 0.8595, 0.2254], ["C", "2i", 0.2288, 0.7334, 0.6671], ["C", "2i", 0.3314, 0.3575, 0.7643], ["C", "2i", 0.3154, 0.9263, 0.2419], ["C", "2i", 0.4051, 0.446, 0.8129], ["C", "2i", 0.4226, 0.7205, 0.5952], ["H", "2i", 0.0893, 0.1138, 0.0658], ["H", "2i", 0.1327, 0.4149, 0.3239], ["H", "2i", 0.2048, 0.8026, 0.141], ["H", "2i", 0.4007, 0.2887, 0.6827], ["H", "2i", 0.4416, 0.9295, 0.1739], ["H", "2i", 0.4357, 0.814, 0.5391], ["H", "2i", 0.4734, 0.6245, 0.535], ["H", "2i", 0.5086, 0.7167, 0.6558], ["H", "2i", 0.4579, 0.5402, 0.2244], ["O", "2i", 0.1609, 0.4367, 0.5344], ["O", "2i", 0.1964, 0.927, 0.9372], ["O", "2i", 0.2685, 0.6056, 0.4302], ["O", "2i", 0.3658, 0.9462, 0.7539], ["O", "2i", 0.3776, 0.1793, 0.0221], ["O", "2i", 0.4004, 0.3277, 0.1553], ["N", "2i", 0.1894, 0.5579, 0.5258], ["N", "2i", 0.2435, 0.902, 0.8261], ["N", "2i", 0.3153, 0.2549, 0.1169], ["S", "2i", -0.0022, 0.8673, 0.3461], ["S", "2i", 0.1107, 0.3489, 0.8407], ["S", "2i", 0.2728, 0.5434, 0.947], ["S", "2i", 0.2699, 0.0138, 0.3829]], "relaxed_in": "r²SCAN+rVV10", "starting_structure": "a measured one from the Crystallography Open Database"}, "values": {"electron_mass_mₑ": 22, "electron_masses_by_direction_mₑ": {"at 4° from the normal to the ab plane": 15, "at 9° from [1−10]": 20, "at 3° from [110]": "over 50"}, "electron_density_of_states_mass_mₑ": 12, "effective_density_of_conduction_states_at_300_K_per_cm3": 1e+21, "conduction_bottom_at": "zone-boundary point k = (0, 0, 0.5)", "distance_to_the_next_conduction_band_eV": 0.0, "hole_mass_mₑ": 6.3, "hole_masses_by_direction_mₑ": {"at 21° from the normal to the ac plane": 4.1, "at 18° from the normal to the ab plane": 5.7, "at 3° from a": 16}, "hole_density_of_states_mass_mₑ": 4.3, "effective_density_of_valence_states_at_300_K_per_cm3": 2.2e+20, "valence_top_at": "zone-boundary point k = (0.5, 0, 0)", "distance_to_the_next_valence_band_eV": 0.05}, "ground_state": {"method": "r²SCAN+rVV10", "program": "dft", "energy_above_hull_meV_per_atom": 541, "magnetic_order": "none"}, "notes_on_the_results": {"notes": ["Electrons, whose edge lies at the zone-boundary point k = (0, 0, 0.5): 14.9 mₑ at 4° from the normal to the ab plane, 19.9 at 9° from [1−10] and 59 at 3° from [110], with a harmonic mean of 22.3. Their density-of-states mass, with all bands and valleys, is 11.9 mₑ. At the edge's own wavevector, the next band lies 0.12 eV higher. Among the states within 0.1 eV of the edge, that vertical distance falls to zero.", "HSE06 puts the conduction bottom at zone-boundary point k = (0.5, 0.5, 0.5), so the electrons' masses may differ from these.", "The gap of these bands, 0.41 eV, is well under HSE06's with spin–orbit coupling, 0.88, so their edges may be other states than the real ones, or have other shapes.", "The remaining notes are on the crystal's structure and ground state.", "Its cell's a ends 6% shorter than in the measured structure from which it began. The calculation leaves out thermal and zero-point expansion.", "In r²SCAN+rVV10, a gap as narrow as this crystal's is often half the real one, or less."], "on_the_method": {"known_error": "We have no test on crystals of molecules or on bands as narrow as its electrons' and holes', whose masses depend strongly on the functional, and whose real carriers often hop as small polarons."}}, "run_times": {"this_property": ["r²SCAN+rVV10 single point with band energies, 5 runs (70 atoms, 32 k-points): from 23 s (bands at 14 k-points) to 2.5 min (bands at 320 k-points) on 16 vCPUs (Intel Xeon), summing to 7.2 min.", "BoltzTraP2, band interpolation and Boltzmann transport (70 atoms, 8 bands, 304 irreducible k-points): 3 s on 4 vCPUs (Intel Xeon).", "Together these used 1.9 vCPU-hours."]}}